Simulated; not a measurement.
{"formula": "AlVW2O8", "space_group": "P2/c", "property": "effective masses", "method": {"name": "r²SCAN+U without spin–orbit coupling or phonons, as the bare bands' conductivity masses, averaged over each edge's carriers at 300 K", "program": "The DFT code and BoltzTraP2 26.3.1"}, "notes": ["A carrier's mass is the harmonic mean over directions.", "The distance to the next band is the least at one k-point, among the states within 0.1 eV of the edge.", "Spin–orbit coupling on its heavy atoms can change the masses markedly.", "The moments are held in their order, which a real crystal may have lost at 300 K. Another order, even of nearly the same energy, can halve or double a heavy mass.", "Values are capped at 50 mₑ. A heavier mass is only rough, and the interpolation's noise can make it far too light.", "These masses can depend strongly on the U, and with the same U two codes differed by a quarter in one of our tests. Real carriers in such a crystal may hop as small polarons, which are left out.", "The remaining notes are on the crystal's structure and ground state.", "The gap in r²SCAN+U may be too narrow, but a U on Mo or W can also open a gap in a crystal that is really a metal.", "The magnetic orders were compared without spin–orbit coupling, which is strong on W, and can change which is lowest.", "r²SCAN+U can choose the wrong magnetic order, or give one to a crystal that really has none."], "caution": "Some of these results are doubtful; see the notes after them.", "structure": {"cell": {"a": 5.037, "b": 5.452, "c": 10.363, "beta": 118.65}, "sites": [["Al", "2e", 0, 0.1558, 0.25], ["V", "2f", 0.5, 0.8564, 0.25], ["W", "4g", 0.2582, 0.3354, 0.002], ["O", "4g", 0.2007, 0.3754, 0.6066], ["O", "4g", 0.2121, 0.1268, 0.1416], ["O", "4g", 0.2627, 0.12, 0.866], ["O", "4g", 0.297, 0.3752, 0.3792]], "relaxed_in": "r²SCAN+U (U = 1 eV on V and 3 eV on W)", "starting_structure": "a calculated one from the Materials Project"}, "values": {"electron_mass_mₑ": 5.0, "electron_masses_by_direction_mₑ": {"along b": 3.0, "at 22° from the normal to the bc plane": 5.0, "at 2° from [10−1]": 14}, "electron_density_of_states_mass_mₑ": 4.4, "effective_density_of_conduction_states_at_300_K_per_cm3": 2.3e+20, "distance_to_the_next_conduction_band_of_its_spin_eV": 0.0, "hole_mass_mₑ": 6.1, "hole_masses_by_direction_mₑ": {"at 21° from [101]": 2.6, "at 21° from a": 11, "along b": "over 50"}, "hole_density_of_states_mass_mₑ": 7.7, "effective_density_of_valence_states_at_300_K_per_cm3": 5.3e+20, "distance_to_the_next_valence_band_of_its_spin_eV": 0.04}, "ground_state": {"method": "r²SCAN+U", "program": "dft", "energy_above_hull_meV_per_atom": 38, "magnetic_order": "antiferromagnetic"}, "notes_on_the_results": {"notes": ["Holes: 2.62 mₑ at 21° from [101], 10.6 at 21° from a and 53 along b, with a harmonic mean of 6.07. Their density-of-states mass, with all bands and valleys, is 7.66 mₑ. At the edge's own wavevector, the next band of its spin lies 0.17 eV lower. Among the states within 0.1 eV of the edge, that vertical distance falls to about 0.04 eV.", "The magnetic cell is twice as large as the crystal's primitive cell. That folds the bands, so the next band can be the same one, brought from another wavevector.", "The remaining notes are on the crystal's structure and ground state.", "A U works against bonds between atoms of Mo or W, and favours moments in their place: in our tests with r²SCAN, it removed the pairs of MoO₂'s measured structure, and took the real La₂Mo₂O₇ from 9 to 67 meV per atom above the hull. Here such atoms have moments and lie near enough to bond, so those moments, the structure and any gap may be false, and the crystal may seem more stable than it is."], "on_the_method": {"known_error": "We have no test on magnets or on bands as narrow as its electrons' and holes', whose masses depend strongly on the functional and the U, and whose real carriers often hop as small polarons."}}, "run_times": {"this_property": ["r²SCAN+U single point with band energies, 6 runs (48 atoms, 96 k-points, spin-polarised): from 60 s (bands at 1 k-point) to 4.1 min (bands at 320 k-points) on 16 vCPUs (AMD EPYC), summing to 17 min.", "BoltzTraP2, band interpolation and Boltzmann transport (48 atoms, 18 bands, 476 irreducible k-points): 6 s on 4 vCPUs (AMD EPYC).", "Together these used 4.6 vCPU-hours."]}}